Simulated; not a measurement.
{"formula": "YMg", "space_group": "Pm-3m", "property": "the elastic constants, and the bulk, shear and Young's moduli", "method": {"name": "small strains, starting from the crystal as relaxed in r²SCAN", "program": "VASP 6.6.1", "run_in": "r²SCAN", "as_run": ["VASP strained the relaxed crystal, in r²SCAN."], "in_general": "The cell is strained slightly along each independent direction, its atoms are relaxed, and the elastic constants are read from the stresses, in the ground state's own method and magnetic order. The moduli are Hill's means for a dense polycrystal at 0 K. They say how a perfect crystal gives at first, and nothing of when it yields or breaks. Our DFT code, VASP or ABINIT gives the forces and stresses, and our own scripts fit the constants to them. Outside our DFT code they also relax the atoms, and they correct VASP's stress for its cutoff."}, "notes": ["VASP strained the relaxed crystal, in r²SCAN."], "caution": "Some of these results are doubtful; see the notes after them.", "structure": {"cell": {"a": 3.813}, "sites": [["Y", "1a", 0, 0, 0], ["Mg", "1b", 0.5, 0.5, 0.5]], "relaxed_in": "r²SCAN", "starting_structure": "a measured one from the Crystallography Open Database"}, "values": {"bulk_modulus_in_GPa": 45, "shear_modulus_in_GPa": 27, "Young's_modulus_in_GPa": 67}, "notes_on_the_results": {"notes": ["Elastic constants in GPa (atoms relaxed under strains of about 2%): C₁₁ = 60.3, C₁₂ = 36.8, C₄₄ = 45.5.", "A polycrystal, by Hill's mean: bulk modulus 44.6 GPa, shear modulus 26.6 GPa, Young's modulus 66.6 GPa, Poisson's ratio 0.25. The crystal is so anisotropic that the mean is only a rough guide, since Reuss's and Voigt's bounds put the shear modulus between 21.2 and 32.0 GPa."]}, "run_times": {"this_calculation": ["The learned potential PET-OMat, finite-difference Hessian to precondition DFT's relaxation, 2 runs (2 atoms): 1 s each on 4 vCPUs (AMD EPYC).", "VASP, r²SCAN relaxation in a fixed cell for the elastic constants, 2 runs (2 atoms, 21×21×21 k-mesh, 1 step): 2.4 to 2.5 min each on 16 vCPUs (Intel Xeon).", "Together these used 79 vCPU-minutes."]}}